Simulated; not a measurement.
{"material": "GaSe-type GaInTe₂ (Te–Ga–In–Te from the bottom) on GaSe-type GaInTe₂ (Te–In–Ga–Te from the bottom), antiparallel", "series": ["One layer on GaSe-type GaInTe₂ (Te–In–Ga–Te from the bottom), antiparallel, on a common lattice: the upper layer changes", "GaSe-type GaInTe₂ (Te–Ga–In–Te from the bottom) on one layer, antiparallel, on a common lattice: the lower layer changes", "Bilayers of one compound, of GaSe's type, with a centre of inversion: the compound changes"], "method": "Plane-wave PAW DFT in VASP, with static nuclei and a dipole correction, for a free-standing stack. It's relaxed in r²SCAN+rVV10 at 480 eV and 9×9 k-points, and again in each of rev-vdW-DF2, optB86b-vdW and LDA, on that method's own lattice. The lattice is the lone layer's. HSE06-D3(BJ) gives single points on the r²SCAN+rVV10 structures, at 350 eV and 6×6 k-points. Levels are generalised Kohn–Sham ones, on the mesh and the lines of symmetry, or for HSE06 on its mesh and at the main method's edges and valleys. Spin–orbit coupling is left out unless it's named, and starts with spin were tried in r²SCAN+rVV10. Each layer's type of structure is assumed, and it may never have been made in that form. The whole upper layer is shifted along the cell's long diagonal, and at each shift only its mean place in the plane is held. Each stacking keeps its symmetry, which in the hollows is threefold. Barriers and stresses are read from a Fourier series through those energies and slopes. Real bilayers switch by moving their walls, so the barrier gives no coercive field. The FFT grids are set by hand, so that compared runs share them, and VASP warns wherever one is under its accurate size.", "definitions": "In the eclipsed stacking the facing anions lie over each other, and the hollow ones are a third and two thirds of the cell's long diagonal from it. A stacking's letters are its planes' sites from the bottom, with capitals for the anions and a space between layers. Two layers are parallel if the sites run the same way from the first plane of each to its second. The binding energy is against the layers alone on the same lattice, per area of one interface, and a spacing is between the facing planes of atoms.", "known_errors": ["Against measurements, r²SCAN+rVV10's mean absolute error, as a share of their mean, is 16% for the steps of BN's and four dichalcogenides' parallel stacks of 2 to 6 layers (chiefly Wang et al., arXiv:2108.07659, and Cao et al., arXiv:2407.20303; 14 values, mostly too low; 18% in changes between like cases, with 13 of 16 the right way; mark met); 2.8% for a BN bilayer's steps up to 1.7 GPa (arXiv:2609.30491; 5 values, mostly too high; 13% in changes between like cases, with 10 of 10 the right way; mark met); 6% for the splittings at K between the layers of WSe₂ (2 values; 36% in changes between like cases, with 1 of 1 the right way; mark met); 7% for bilayers' shear modes (10 values, mostly too low; 29% in changes between like cases, with 4 of 4 the right way; mark met); 6% for their breathing modes (7 values, mostly too low; 48% in changes between like cases, with 5 of 5 the right way; mark met); 51% for a shear wall's width in WS₂ (Weston et al., arXiv:1911.12664, who don't define it; 1 value, too high; mark missed); 0.3% for hexagonal layers' lattice constants, against their bulk crystals' (11 values, mostly too high; 2.2% in changes between like cases, with 53 of 53 the right way; mark met); 1.6% for the distances between layers' middles, against their bulk crystals' (13 values, mostly too high; 3.4% in changes between like cases, with 67 of 67 the right way; mark met). The marks are our own, and were set beforehand.", "Barriers and binding energies weren't checked against measurements. In an early sample of these bilayers, the bridge's energy differs from the RPA's by 6% (40 cases, and 30% at worst) in r²SCAN+rVV10, and by 77% (40 cases, mostly above, and 124% at worst) in HSE06-D3(BJ). Neither the RPA nor HSE06-D3(BJ) has its own spacings, on which that energy depends steeply.", "The LDA has no long-range dispersion. Its binding energies in an early sample of bilayers differ from r²SCAN+rVV10's by 34% (144 cases, mostly below, and 50% at worst).", "In an early sample, Quantum ESPRESSO differs from VASP by 7% (47 cases, mostly below, and at worst −9.9 against +1.9 mV) in the step, and 11% (56 cases, mostly below, and 18% at worst) in the bridge's energy. Each such percentage is the sum of the differences' sizes over the sum of the values'. A later case can differ by more than the sample's worst.", "A Janus layer's own step differs between the codes through Quantum ESPRESSO's potentials, which were made for PBE. In one MoSSe layer its step is 11% under VASP's with PseudoDojo's and 5% over with SG15's, while harder potentials move VASP's by under 2%.", "Band edges and gaps weren't checked against measurements. These methods' gaps, HSE06's included, are usually under a free layer's quasiparticle gap."], "layers_from_the_bottom": [{"layer": "GaSe-type GaInTe₂ (Te–In–Ga–Te from the bottom)", "structure": "of GaSe's type", "r²SCAN+rVV10": {"own_lattice_constant_A": 4.176, "strain_percent": 0.0, "size_of_its_own_step_V": 0.125}}, {"layer": "GaSe-type GaInTe₂ (Te–Ga–In–Te from the bottom)", "structure": "of GaSe's type", "r²SCAN+rVV10": {"own_lattice_constant_A": 4.176, "strain_percent": 0.0, "size_of_its_own_step_V": 0.125}}], "symmetry": "The pair has a centre of inversion at every shift, so no stacking has a dipole, and it isn't a sliding ferroelectric.", "lattice_constant_A": {"r²SCAN+rVV10": 4.176, "rev-vdW-DF2": 4.205, "optB86b-vdW": 4.192, "LDA": 4.118}, "binding_energy_in_the_lower_hollow_meV_per_A2": {"r²SCAN+rVV10": 14.43, "LDA": 11.19}, "stackings": {"first hollow": {"sites": "AbbA BaaB", "spacing_A": {"r²SCAN+rVV10": 3.517, "rev-vdW-DF2": 3.408, "optB86b-vdW": 3.398, "LDA": 3.266}, "upward_force_left_on_the_upper_layer_eV_per_A_per_cell": {"HSE06-D3(BJ)": -0.113}, "shear_mode_of_rigid_layers_per_cm": {"r²SCAN+rVV10": 11.4, "optB86b-vdW": 11.7, "LDA": 12.8}, "breathing_mode_of_rigid_layers_per_cm": {"r²SCAN+rVV10": 20.8, "rev-vdW-DF2": 21.0, "optB86b-vdW": 21.3, "LDA": 23.0}, "gap_eV": {"r²SCAN+rVV10": 1.096, "rev-vdW-DF2": 0.749, "rev-vdW-DF2 with spin–orbit coupling": 0.638, "optB86b-vdW": 0.781, "LDA": 0.7, "HSE06": 1.472}, "valence_and_conduction_edges_against_the_vacuum_above_eV": {"r²SCAN+rVV10": [-5.286, -4.189], "rev-vdW-DF2": [-5.235, -4.486], "rev-vdW-DF2 with spin–orbit coupling": [-5.11, -4.472], "optB86b-vdW": [-5.208, -4.427], "LDA": [-5.176, -4.476], "HSE06": [-5.466, -3.994]}, "their_places": {"r²SCAN+rVV10": ["0.12 of the way from Γ to K, with 50% and 50% on the layers from the bottom", "M, with 50% and 50% on the layers from the bottom"], "rev-vdW-DF2 with spin–orbit coupling": ["0.08 of the way from Γ to K, with 50% and 50% on the layers from the bottom", "M, with 50% and 50% on the layers from the bottom"], "HSE06": ["0.12 of the way from Γ to K, with 50% and 50% on the layers from the bottom", "M, with 50% and 50% on the layers from the bottom"]}}, "second hollow": {"sites": "AbbA CbbC", "energy_over_the_first_hollow_meV_per_cell": {"r²SCAN+rVV10": -3.5, "LDA": -16.52, "HSE06-D3(BJ)": -19.01}, "spacing_A": {"r²SCAN+rVV10": 3.422, "rev-vdW-DF2": 3.223, "optB86b-vdW": 3.228, "LDA": 3.064}, "upward_force_left_on_the_upper_layer_eV_per_A_per_cell": {"HSE06-D3(BJ)": -0.125}, "shear_mode_of_rigid_layers_per_cm": {"r²SCAN+rVV10": 13.0, "optB86b-vdW": 15.0, "LDA": 17.4}, "breathing_mode_of_rigid_layers_per_cm": {"r²SCAN+rVV10": 18.7, "rev-vdW-DF2": 19.6, "optB86b-vdW": 19.7, "LDA": 20.8}, "gap_eV": {"r²SCAN+rVV10": 1.114, "rev-vdW-DF2": 0.693, "rev-vdW-DF2 with spin–orbit coupling": 0.623, "optB86b-vdW": 0.76, "LDA": 0.679, "HSE06": 1.47}, "valence_and_conduction_edges_against_the_vacuum_above_eV": {"r²SCAN+rVV10": [-5.235, -4.12], "rev-vdW-DF2": [-5.154, -4.461], "rev-vdW-DF2 with spin–orbit coupling": [-5.044, -4.421], "optB86b-vdW": [-5.13, -4.37], "LDA": [-5.063, -4.384], "HSE06": [-5.413, -3.942]}, "their_places": {"r²SCAN+rVV10": ["0.12 of the way from Γ to K, with 50% and 50% on the layers from the bottom", "M, with 50% and 50% on the layers from the bottom"], "rev-vdW-DF2 with spin–orbit coupling": ["0.14 of the way from Γ to M, with 50% and 50% on the layers from the bottom", "Γ, with 50% and 50% on the layers from the bottom"], "HSE06": ["0.12 of the way from Γ to K, with 50% and 50% on the layers from the bottom", "M, with 50% and 50% on the layers from the bottom"]}}, "bridge": {"sites": "midway between the hollows", "energy_over_the_first_hollow_meV_per_cell": {"r²SCAN+rVV10": 19.44, "LDA": 20.78, "HSE06-D3(BJ)": 27.59}, "spacing_A": {"r²SCAN+rVV10": 3.635, "LDA": 3.372}, "upward_force_left_on_the_upper_layer_eV_per_A_per_cell": {"HSE06-D3(BJ)": -0.111}}, "eclipsed": {"sites": "AbbA AccA", "energy_over_the_first_hollow_meV_per_cell": {"r²SCAN+rVV10": 90.57, "LDA": 89.96, "HSE06-D3(BJ)": 154.83}, "spacing_A": {"r²SCAN+rVV10": 4.341, "rev-vdW-DF2": 4.217, "optB86b-vdW": 4.204, "LDA": 4.187}, "upward_force_left_on_the_upper_layer_eV_per_A_per_cell": {"HSE06-D3(BJ)": -0.085}}}, "sliding_between_the_hollows": {"methods_agree_on_the_lower_hollow": "yes", "barrier_from_the_lower_hollow_meV_per_cell": {"r²SCAN+rVV10": 22.96, "LDA": 37.34}, "barrier_from_the_lower_hollow_meV_per_A2": {"r²SCAN+rVV10": 1.52, "LDA": 2.542}, "barrier_from_the_higher_hollow_meV_per_cell": {"r²SCAN+rVV10": 19.46, "LDA": 20.82}, "largest_shear_stress_out_of_the_lower_hollow_MPa": {"r²SCAN+rVV10": 332.0, "LDA": 558.0}}, "r²SCAN+rVV10_along_the_long_diagonal": {"shift_from_the_eclipsed_stacking_A": [0.0, 1.206, 2.411, 3.014, 3.617, 4.22, 4.823, 6.028], "energy_meV_per_cell": [90.57, 58.28, 0.0, 10.84, 19.44, 10.03, -3.5, 59.16], "spacing_A": [4.341, 3.978, 3.517, 3.587, 3.635, 3.541, 3.422, 3.981]}, "r²SCAN+rVV10_structure_in_the_second_hollow": {"cell_A": [[3.6169, -2.0882, 0.0], [3.6169, 2.0882, 0.0], [0.0, 0.0, 28.0]], "fractional_positions": {"Te": "0.0000 0.0000 0.2502; 0.0000 0.0000 0.4389; 0.6667 0.6667 0.5611; 0.6667 0.6667 0.7498", "In": "0.3333 0.3333 0.3020; 0.3333 0.3333 0.6980", "Ga": "0.3333 0.3333 0.3952; 0.3333 0.3333 0.6048"}}, "run_times": ["r²SCAN+rVV10 relaxation in VASP, 6 runs (4 to 8 atoms): 128 to 968 s each on 8 vCPUs (AMD EPYC).", "r²SCAN+rVV10 relaxation in VASP, 5 runs (8 atoms): 1,030 to 1,432 s each on 16 vCPUs (AMD EPYC, Intel Xeon).", "r²SCAN+rVV10 single point and bands in VASP, 2 runs (8 atoms): 404 to 422 s each on 16 vCPUs (AMD EPYC).", "r²SCAN+rVV10 single points in VASP, 2 runs (8 atoms): 1,766 to 2,266 s each on 8 vCPUs (AMD EPYC).", "rev-vdW-DF2 relaxation in VASP, 10 runs (4 to 8 atoms): 80 to 679 s each on 8 vCPUs (AMD EPYC, Intel Xeon).", "rev-vdW-DF2 single point and bands in VASP, 2 runs (8 atoms): 158 to 249 s each on 16 vCPUs (AMD EPYC).", "rev-vdW-DF2 single point and bands with spin–orbit coupling in VASP, 2 runs (8 atoms): 463 to 502 s each on 32 vCPUs (AMD EPYC).", "rev-vdW-DF2 single points in VASP, 2 runs (8 atoms): 624 to 689 s each on 8 vCPUs (AMD EPYC).", "optB86b-vdW relaxation in VASP, 10 runs (4 to 8 atoms): 60 to 527 s each on 8 vCPUs (AMD EPYC, Intel Xeon).", "optB86b-vdW single point and bands in VASP, 2 runs (8 atoms): 166 to 246 s each on 16 vCPUs (AMD EPYC).", "optB86b-vdW single points in VASP, 2 runs (8 atoms): 447 to 536 s each on 8 vCPUs (AMD EPYC).", "LDA relaxation in VASP, 10 runs (4 to 8 atoms): 40 to 978 s each on 8 vCPUs (AMD EPYC, Intel Xeon).", "LDA single point and bands in VASP, 2 runs (8 atoms): 119 to 131 s each on 16 vCPUs (AMD EPYC, Intel Xeon).", "LDA single points in VASP, 2 runs (8 atoms): 518 to 668 s each on 8 vCPUs (AMD EPYC).", "HSE06-D3(BJ) single point in VASP, 4 runs (8 atoms): 607 to 1,086 s each on 32 vCPUs (AMD EPYC).", "r²SCAN+rVV10 single points with spin in VASP, 2 runs (8 atoms): 1,096 to 1,147 s each on 8 vCPUs (AMD EPYC).", "r²SCAN+rVV10 single points of the layers, together and alone, in VASP, 2 runs (8 atoms): 560 to 586 s each on 8 vCPUs (AMD EPYC).", "r²SCAN+rVV10 relaxation in VASP (8 atoms): 577 s on 32 vCPUs (AMD EPYC)."]}